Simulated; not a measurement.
{"formula": "SmScO3", "space_group": "Pnma", "property": "the gap in a hybrid that is tuned to an exact condition in this crystal", "method": {"name": "an optimally tuned hybrid, starting from the crystal as relaxed in r²SCAN", "program": "Our DFT code; Quantum ESPRESSO 7.5 and the patched development version 8.0dev_s227 for the tuning; Wannier90 4.0.3", "run_in": "an optimally tuned hybrid", "in_general": "It is a PBE-based variant of Wing et al.'s hybrid (arXiv:2012.03278). Exact exchange has a share 1/ε∞ at long range. At short range it is tuned until removing an electron from a valence Wannier function costs its level's depth. Elements beyond Ni bring spin–orbit coupling. On 16 simple solids' measured cells, ours missed measured gaps by 0.13 eV on average, 0.4 at worst, allowing for omitted zero-point motion. Quantum ESPRESSO gives the energies, Wannier90 the function, pydefect the images' term and our DFT code the bands. Our own scripts find the share and the function's level and spread, and take spin–orbit coupling and off-mesh edges from a simpler hybrid.", "caveats": ["With r²SCAN's permittivity in place of a hybrid's, this version's gaps lay 0.1 eV under the published method's on average in 16 solids, and 0.3 eV under at most.", "Our PAW files hold the 4f electrons of Sm in the core, as those of a trivalent ion, so its 4f moments and levels are left out unless a method treats that shell by name."]}, "notes": ["The crystal as relaxed in r²SCAN was calculated, with no atom moved, in a hybrid based on PBE whose share of exact exchange changes smoothly with the distance between electrons, from one value to another, and is half-way at 1.3 Å. That distance, set by a range parameter of 0.2 per bohr, is held fixed. Quantum ESPRESSO and Wannier90 tuned the share, and our DFT code gave the bands.", "The share at short range was tuned on a Wannier function of the topmost isolated valence bands (9 per formula unit), the one whose mean level was highest in a first trial. Its centre is at O, and its spread is 1.30 Å².", "The 4f electrons of Sm are held in the core, so this is the gap between the other bands, and any 4f level inside it is missed. The hybrid's stated error wasn't measured on such crystals.", "Our DFT code can't include spin–orbit coupling with that core.", "This is the gap of a rigid lattice. Zero-point motion narrows MgO's by 0.5 eV and LiF's by 1.2 (Miglio et al., arXiv:2011.12765; Engel et al., arXiv:2205.04265)."], "values": {"band_gap_by_the_optimally_tuned_hybrid_in_eV": 6.92, "excess_of_the_least_direct_gap_over_the_band_gap_by_the_optimally_tuned_hybrid_in_eV": 0, "tuned_share_of_exact_exchange_at_short_range_in_%": 26, "spread_of_the_Wannier_function_that_it's_tuned_on_in_Å²": 1.3}, "structure": {"cell": {"a": 5.774, "b": 7.966, "c": 5.513}, "sites": [["Sm", "4c", 0.0603, 0.25, 0.4825], ["Sc", "4a", 0, 0, 0], ["O", "4c", 0.4542, 0.25, 0.6167], ["O", "8d", 0.1971, 0.5612, 0.6952]], "relaxed_in": "r²SCAN", "starting_structure": "a measured one from the Crystallography Open Database"}, "notes_on_the_results": {"notes": ["At long range the share is 22.4%, the inverse of the electronic permittivity, which by perturbation theory in r²SCAN is 4.47, the mean of the principal values 4.32, 4.53 and 4.56.", "In exact theory, taking an electron out of the highest filled level costs just that level's depth. A solid's bands are too spread out to show whether a hybrid obeys this, so it is asked of the function. In a cell of 80 atoms, with 0.46 eV added for the hole's periodic images, taking the electron out cost 0.04 eV more than the depth at a share of 25%, and 0.12 eV less than the depth at a share of 29%. A straight line through those gives the tuned share, 26.0%. An error of a tenth in the images' term would move that by 1.2 points.", "Band gap in the tuned hybrid, without spin–orbit coupling: 6.92 eV, direct, at Γ."]}, "run_times": {"this_calculation": ["Our DFT code, r²SCAN DFPT permittivity and Born charges with their ground state (20 atoms, 36 k-points, 144-point k-mesh for the field's response in a reduced basis): 9.2 min on 4 vCPUs (Intel Xeon Platinum 8488C).", "pydefect, image-charge correction: 2 s on 4 vCPUs (Intel Xeon).", "Our DFT code, PBE0 single point with band energies (20 atoms, 24 k-points, bands at 4 k-points): 2.8 min on 16 vCPUs (Intel Xeon).", "Our DFT code, range-separated hybrid single point (20 atoms, 24 k-points): 50 s on 16 vCPUs (Intel Xeon)."]}}